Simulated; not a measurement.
{"formula": "Bi2SiO5", "space_group": "Cmc2_1", "property": "a calculation that gave no result", "of": {"calculation": "a search for hops in a learned potential", "settings": {"ion": "Bi", "by": "vacancy"}}, "method": {"name": "a search for hops in a learned potential, for the crystal as relaxed in r²SCAN", "program": "UPET 0.3.1, and the DFT code"}, "notes": ["The remaining notes are on the crystal's structure and ground state.", "With spin–orbit coupling a gap in r²SCAN is usually too narrow, so it needn't be nearer the real one than the gap without."], "structure": {"cell": {"a": 15.236, "b": 5.49, "c": 5.34}, "sites": [["Bi", "8b", 0.1654, 0.2186, 0], ["Si", "4a", 0, 0.3223, 0.4382], ["O", "4a", 0, 0.4777, 0.7036], ["O", "8b", 0.0909, 0.1741, 0.4179], ["O", "8b", 0.2512, 0.4864, 0.2248]], "relaxed_in": "r²SCAN", "starting_structure": "a calculated one from the Materials Project"}, "ground_state": {"method": "r²SCAN", "program": "dft", "energy_above_hull_meV_per_atom": 11, "magnetic_order": "none"}, "notes_on_the_results": {"notes": ["No barrier is given for Bi by vacancies, since the search in the learned potential failed to reach the saddle of a hop that may decide the barrier, and a second search, in PET-OMat, gave no sound path either. So DFT had no sound path to calculate. The search ran in the learned potential PET-MAD, in a supercell of 64 atoms that repeats every 7.7 Å, with the crystal's lattice held. The vacancy and its saddles were then relaxed again in a cell of 320 atoms (16.9 Å), whose energies are given. The potential has no notion of charge. The vacancy is lowest on a single site (1 atom of O has moved 1.1 Å). It is as low when split, with one Bi between two empty sites that lie 3.73 Å apart (that Bi has 5 O at 1.97 to 2.11 Å). Energies are counted from the vacancy's lowest form. The vacancy's lowest hops are one from the plain vacancy to the split vacancy, in which 2 atoms move together, by 4.08 and 1.57 Å, with its saddle at 1.40 eV; one from the split vacancy to the split vacancy, in which 3 atoms move, but not in step, by 3.59, 1.57 and 1.57 Å, at 1.53 eV; one from the plain vacancy to the split vacancy, in which 2 atoms move, but not in step, by 3.59 and 1.57 Å, at 1.65 eV (1.32 in the smaller cell); one from the split vacancy to the split vacancy, in which 3 atoms move, but not in step, by 4.08, 1.57 and 1.57 Å, at 2.61 eV (1.58 in the smaller cell); one from the plain vacancy to the plain vacancy, of 5.04 Å along a, at 3.51 eV. Of 22 candidate hops, 6 were followed to a saddle, and 1 of those proved to be several hops in a row. As the potential relaxes them, without DFT, the hops that it followed to a saddle cross the crystal along c at 1.53 eV, which is at best an upper limit. That figure doesn't count as a value. Halfway along, and roughly relaxed by the potential in the smaller cell, one hop whose saddle wasn't reached lies at 2.25 eV. The search broke down there, so that is no result. The search was then repeated with PET-OMat as the potential. As the potential relaxes them, without DFT, the hops that it followed to a saddle cross the crystal along c at 1.48 eV, which is at best an upper limit. That figure doesn't count as a value. Halfway along, and roughly relaxed by the potential in the smaller cell, one hop whose saddle wasn't reached lies at 0.42 eV. The search broke down there, so that is no result. Its band had its highest image at 10.10 eV when given up, which is no result either. Every barrier, place, length and energy here, but the perfect crystal's, comes from structures that the learned potential relaxed and DFT didn't. Fixed settings of the search for hops, unless a run says otherwise: BFGS relaxes the defect's forms to 0.015 eV/Å or for 150 steps, whichever comes first. Each hop is first relaxed halfway along, in up to 5 of the roomiest ways past the atoms in between. Only hops that may bear on a barrier, and a few more, get a band, by one of those ways. Another way gets one only if its middle lies below that band's top, so a lower way can be missed. A band starts with 5 to 9 images between its ends, and has springs of 1 eV/Å² and the improved tangent. FIRE moves it to 0.3 eV/Å or for 25 steps, and then, with its top image climbing and looser limits for the others, to 0.04 eV/Å or for 80 steps. A band that passes a resting place is split there. A top image that hasn't settled is then moved on its own, by BFGS. A hop is given up if its ends relax to other places, if over 0.12 eV/Å is left on its top image, or if an atom jumps over 2.2 Å between images. In a larger cell BFGS relaxes each form and saddle to 0.01 eV/Å or for 110 steps, with a saddle kept from moving along its band. Any band still running 120 minutes into the search is stopped, and so is any relaxation at 180 minutes. Within one search, any second potential only recalculates the energies, with no atom moved, and its figures aren't given here.", "The remaining notes are on the crystal's structure and ground state.", "Without spin–orbit coupling, a wide gap in r²SCAN of an oxide of Bi is typically within about 10% of the measured edge of absorption."]}, "run_times": {"this_calculation": ["The learned potential PET-MAD, relaxations and nudged elastic bands for a vacancy's hops, then single points of the smaller cell in PET-OMat (63 atoms, at least 6 paths, minima and saddles relaxed again with 319 atoms): 83 min on 16 vCPUs (AMD EPYC).", "The learned potential PET-OMat, relaxations and nudged elastic bands for a vacancy's hops, then single points of the smaller cell in PET-MAD (63 atoms, at least 2 paths, minima and saddles relaxed again with 319 atoms): 9.8 min on 16 vCPUs (AMD EPYC).", "Together these used 25 vCPU-hours."]}}